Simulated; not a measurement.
{"conductor": "Co (fcc)", "space_group": "Fm-3m (225)", "shape": "a free-standing wire along [111]", "atoms_in_the_bare_cut's_repeat": "Co31", "nominal_diameter_nm_at_PBEsol's_lattice": 0.83, "series": ["The wires of Co (fcc) along [111]", "Conductors' bare wires of about 0.8 nm in diameter"], "about": "The ballistic conductance counts the channels that are open along the current, with the atoms at rest. It's the most that this perfect periodic structure could pass, with ideal contacts, and isn't a resistivity: a real line conducts far less once it's longer than a mean free path, and roughness can scatter its surface's states most.", "method": "Plane-wave PAW DFT in VASP, in PBEsol, r²SCAN and RPBE, at 450 eV, with the datasets Co, about 11 Å of vacuum and no dipole correction. The structure is PBEsol's, and in r²SCAN and RPBE it's scaled evenly to that method's own bulk volume, without being relaxed again. The self-consistent run, which gives the work function, has a Gaussian smearing of 0.06 eV, and k-points that span 60 Å or more. In its fixed potential we took the bands and their slopes at 33 k-points in PBEsol, on a mesh that is 3 times as fine near the Fermi level. Our own script then continued each level linearly across its cell of that mesh, found the chemical potential at 300 K, and averaged the number of open channels over the electrons' energies. The bulk's values are calculated likewise, along the same direction. The nominal diameter and cross-section are those of a cylinder that holds the conductor's atoms at the bulk's mean volume for an atom. The excess energy is at 0 K, over as much of the bulk crystal as its atoms make. 1 fΩ m² is 10⁻¹⁵ Ω m², and one quantum is 77.5 µS.", "structure_found_by": "Of the round cuts of about this diameter through the crystal, we took the one that breaks the fewest bonds for its girth, by a count of bonds and not by DFT. It keeps PBEsol's bulk lattice along its axis, in the shortest repeat. PBEsol relaxed all its atoms, both as cut and from a shaken start with no symmetry. The shaken one ended no lower, to within 9 meV, so PBEsol then relaxed the other. Longer repeats and other packings weren't searched, so it needn't be the lowest form, and a real wire might reconstruct or break up. PBEsol's relaxation has 0.1 eV of smearing, and k-points that span 80 Å or more. With those it also tried a start with parallel moments and one with mixed signs. As in the bulk, it was relaxed with moments, and the lowest state was kept. The other methods start from its moments. Each method's final run also started from larger moments, whose state is taken, with no further relaxation, if it's over 3 meV lower. Another magnetic order may be lower still.", "tests": "Our sums gave free electrons' exact conductance within 1% in one, two and three dimensions, but they can miscount at a node or a small gap, usually upwards, unless the mesh there is very fine. Several metals' bulk conductances are within about 1% of those that a second code, our DFT code, gave by another method, and CoSi's and CuAl2's within 3%. A finer mesh moved most tested bulks' by at most about 1%. In six wires, of Cu, Ru, Mo, NiAl, CoSi and NbAs, a cutoff of 600 eV, 5 Å more vacuum or denser k-points in the self-consistent run moved r²SCAN's conductance by at most 1.3%, its excess energy by 0.2% and its work function by 0.09 eV (2%). Two other settings matter more. ", "lab_check": "The conductance hasn't been checked against measurements. The work functions missed our check, on 24 clean faces of ten elements, in films of 1.5 nm or more, against Derry, Kern and Worth's recommended values (as arXiv:1902.07811 quotes them). On average r²SCAN's were 0.28 eV (5.9%) off, PBEsol's 0.20 eV (4.2%) and RPBE's 0.41 eV (8.7%), mostly too low, where our mark was 5%. Their changes between faces were 38 to 43% off, against a mark of 35%, though about 89% had the right sign.", "doubts": ["Some of these results are doubtful; see the notes after them."], "results": {"PBEsol": {"ballistic_conductance_along": {"[111]": {"in_quanta_of_2e2_over_h": 4.55, "per_area_of_the_cross_section_per_fOhm_m2": 0.658, "the_bulk's_per_fOhm_m2": 1.64, "over_the_bulk's": 0.402, "quanta_with_the_chemical_potential_shifted_by_eV": {"-0.2": 5.33, "-0.1": 4.55, "+0.1": 4.49, "+0.2": 4.34}, "percent_in_the_up_spin": 56, "conductivity_over_the_bulk's_if_all_states_had_one_lifetime": 0.426}}, "density_of_states_at_the_chemical_potential_per_eV_and_atom_of_the_conductor": 0.62, "the_bulk's_density_of_states": 1.17, "work_function_eV": 4.26, "excess_energy_eV_per_atom": 0.978, "excess_energy_per_nominal_surface_J_m2": 3.12, "moments_in_the_atoms'_spheres_muB": {"least": 1.61, "most": 1.85, "sum": 53.89}}, "r²SCAN": {"lengths_scaled_by": 1.0144, "ballistic_conductance_along": {"[111]": {"in_quanta_of_2e2_over_h": 3.74, "per_area_of_the_cross_section_per_fOhm_m2": 0.524, "the_bulk's_per_fOhm_m2": 1.23, "over_the_bulk's": 0.426, "quanta_with_the_chemical_potential_shifted_by_eV": {"-0.2": 4.02, "-0.1": 3.22, "+0.1": 4.96, "+0.2": 4.94}, "percent_in_the_up_spin": 51, "conductivity_over_the_bulk's_if_all_states_had_one_lifetime": 0.252}}, "density_of_states_at_the_chemical_potential_per_eV_and_atom_of_the_conductor": 0.737, "the_bulk's_density_of_states": 0.623, "work_function_eV": 4.18, "excess_energy_eV_per_atom": 0.926, "excess_energy_per_nominal_surface_J_m2": 2.87, "moments_in_the_atoms'_spheres_muB": {"least": 1.88, "most": 2.01, "sum": 59.92}}, "RPBE": {"lengths_scaled_by": 1.0254, "ballistic_conductance_along": {"[111]": {"in_quanta_of_2e2_over_h": 4.07, "per_area_of_the_cross_section_per_fOhm_m2": 0.559, "the_bulk's_per_fOhm_m2": 1.56, "over_the_bulk's": 0.359, "quanta_with_the_chemical_potential_shifted_by_eV": {"-0.2": 5.41, "-0.1": 4.45, "+0.1": 3.67, "+0.2": 4.36}, "percent_in_the_up_spin": 45, "conductivity_over_the_bulk's_if_all_states_had_one_lifetime": 0.285}}, "density_of_states_at_the_chemical_potential_per_eV_and_atom_of_the_conductor": 0.908, "the_bulk's_density_of_states": 1.24, "work_function_eV": 3.99, "excess_energy_eV_per_atom": 0.768, "excess_energy_per_nominal_surface_J_m2": 2.33, "moments_in_the_atoms'_spheres_muB": {"least": 1.7, "most": 1.89, "sum": 55.75}}}, "agreement_on_the_conductance_per_area": {"[111]": {"range_across_methods_as_percent_of_their_mean": 23, "it_is": "below the bulk's in every method"}}, "inside_the_wire": {"about": "In PBEsol. The shares of the conductance along [111] weigh each state by its projections on the atoms' spheres, which favour d orbitals.", "a_bond_joins_atoms_of_the_ideal_cut_within_A": 2.94, "percent_of_the_bulk's_bonds_lost": 29, "mean_change_in_a_bond's_length_percent": -2.0, "widest_distance_across_between_nuclei_A": 7.2, "percent_of_atoms_that_lost_a_bond": 77, "percent_of_the_conductance_on_those": 79}, "structure_in_PBEsol": {"repeat_A": [[5.9969, 0.0, 0.0]], "currents'_directions": {"[111]": [1.0, 0.0, 0.0]}, "atoms_A": [["Co", 0.0, 4.625, 8.011], ["Co", 1.995, 3.912, 9.245], ["Co", 4.002, 5.338, 6.776], ["Co", 1.995, 6.05, 8.011], ["Co", 4.002, 5.338, 9.245], ["Co", 4.002, 3.2, 8.011], ["Co", 1.995, 3.912, 6.776], ["Co", 0.0, 6.737, 6.791], ["Co", 0.0, 2.513, 9.23], ["Co", 0.0, 4.625, 5.572], ["Co", 0.0, 6.737, 9.23], ["Co", 0.0, 2.513, 6.791], ["Co", 0.0, 4.625, 10.449], ["Co", 3.991, 3.243, 10.405], ["Co", 2.006, 6.007, 5.616], ["Co", 3.991, 7.39, 8.011], ["Co", 2.006, 1.86, 8.011], ["Co", 3.991, 3.243, 5.616], ["Co", 2.006, 6.007, 10.405], ["Co", 3.982, 1.232, 9.201], ["Co", 2.015, 1.898, 10.354], ["Co", 3.982, 7.352, 5.667], ["Co", 2.015, 8.018, 6.821], ["Co", 3.982, 1.232, 6.821], ["Co", 2.015, 3.959, 11.544], ["Co", 3.982, 5.291, 4.477], ["Co", 2.015, 3.959, 4.477], ["Co", 2.015, 8.018, 9.201], ["Co", 2.015, 1.898, 5.667], ["Co", 3.982, 7.352, 10.354], ["Co", 3.982, 5.291, 11.544]], "their_moments_muB": [1.7, 1.62, 1.62, 1.62, 1.62, 1.62, 1.62, 1.67, 1.67, 1.67, 1.67, 1.67, 1.67, 1.73, 1.73, 1.73, 1.73, 1.73, 1.73, 1.85, 1.85, 1.85, 1.85, 1.85, 1.85, 1.85, 1.85, 1.85, 1.85, 1.85, 1.85]}, "notes_on_the_results": {"doubts": ["A start with moments didn't settle or gave no result, so a lower magnetic state may be missed."]}, "run_times": ["PBEsol relaxation of a bulk crystal, in VASP, 2 runs (1 atoms): 10 to 25 s each on 16 vCPUs (AMD EPYC).", "PBEsol bands of a bulk crystal, in VASP (1 atoms): 62 s on 16 vCPUs (AMD EPYC).", "r²SCAN relaxation of a bulk crystal, in VASP, 2 runs (1 atoms): 33 to 88 s each on 16 vCPUs (AMD EPYC, Intel Xeon).", "r²SCAN bands of a bulk crystal, in VASP (1 atoms): 615 s on 16 vCPUs (Intel Xeon).", "RPBE relaxation of a bulk crystal, in VASP, 2 runs (1 atoms): 8 to 26 s each on 16 vCPUs (AMD EPYC, Intel Xeon).", "RPBE bands of a bulk crystal, in VASP (1 atoms): 93 s on 16 vCPUs (AMD EPYC).", "PBEsol relaxation of a wire, in VASP, 3 runs (31 atoms): 793 to 1,166 s each on 32 vCPUs (AMD EPYC, Intel Xeon).", "PBEsol single point of a wire, in VASP, 2 runs (31 atoms): 643 to 1,274 s each on 32 vCPUs (AMD EPYC, Intel Xeon).", "single point or bands in VASP, with no result, 2 runs: 19,370 to 21,899 s each on 32 vCPUs (AMD EPYC).", "PBEsol bands of a wire, in VASP (31 atoms): 3,153 s on 32 vCPUs (AMD EPYC).", "PBEsol single point of a bulk crystal, in VASP (1 atoms): 69 s on 16 vCPUs (AMD EPYC).", "r²SCAN bands of a wire, in VASP (31 atoms): 6,453 s on 32 vCPUs (AMD EPYC).", "r²SCAN single point of a wire, in VASP (31 atoms): 1,838 s on 32 vCPUs (AMD EPYC).", "r²SCAN single point of a bulk crystal, in VASP (1 atoms): 158 s on 16 vCPUs (AMD EPYC).", "RPBE bands of a wire, in VASP (31 atoms): 2,871 s on 32 vCPUs (AMD EPYC).", "RPBE single point of a wire, in VASP (31 atoms): 1,120 s on 32 vCPUs (AMD EPYC).", "RPBE single point of a bulk crystal, in VASP (1 atoms): 63 s on 16 vCPUs (AMD EPYC)."]}